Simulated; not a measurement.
{"formula": "NiTi2O2(PO4)2", "space_group": "P2_1/c", "property": "band gap", "method": {"name": "HSE06, without phonons or spin–orbit coupling", "program": "dft", "known_error": "In our tests on 44 magnetic insulators of 3d metals, HSE06 missed the measured gap, mostly an edge of absorption, by 0.7 eV on average, and was usually too wide."}, "notes": ["The least direct gap is taken within one spin.", "Excitations within a partly filled d shell can absorb light far below this gap.", "Coordinates of k are in the reciprocal axes of the conventional cell.", "The remaining notes are on the crystal's structure and ground state.", "A crystal with this formula and space group has been made, but this one began from another, predicted structure, and needn't have the same arrangement of atoms.", "r²SCAN+U can choose the wrong magnetic order, or give one to a crystal that really has none."], "caution": "The crystal's structure or ground state is in some doubt; see the notes after the results.", "values": {"band_gap_eV": 4.55, "gap_type": "indirect, but nearly direct", "valence_top_at": "Γ", "conduction_bottom_at": "zone-boundary point k = (0.5, 0, 0)", "least_direct_gap_eV": 4.57, "least_direct_gap_at": "Γ", "sizes_of_the_largest_moments_within_atomic_spheres_μB": {"Ni": 1.73}}, "structure": {"cell": {"a": 6.464, "b": 7.334, "c": 7.293, "beta": 90.91}, "sites": [["Ni", "2a", 0, 0, 0], ["Ti", "4e", 0.2612, 0.2234, 0.3421], ["P", "4e", 0.2458, 0.6258, 0.1289], ["O", "4e", 0.0616, 0.743, 0.6263], ["O", "4e", 0.2239, 0.0016, 0.7965], ["O", "4e", 0.2249, 0.1623, 0.1119], ["O", "4e", 0.2474, 0.5119, 0.9528], ["O", "4e", 0.4446, 0.7374, 0.1434]], "relaxed_in": "r²SCAN+U (U = 2.4 eV on Ni and 1.4 eV on Ti)", "starting_structure": "a calculated one from the Alexandria database"}, "ground_state": {"method": "r²SCAN+U", "program": "dft", "energy_above_hull_meV_per_atom": 0, "band_gap_eV": 3.41, "magnetic_order": "ferromagnetic", "kind_of_order_is_decided_in_this_method": false}, "notes_on_the_results": {"notes": ["Both edges belong to the majority spin.", "The remaining notes are on the crystal's structure and ground state.", "The magnetic order is undecided, since the lowest states are too close to rank with confidence.", "The gap depends on the order: in r²SCAN+U and on the same k-points, another state, with opposed spins and no net moment, has a gap that is 0.08 eV wider."]}, "run_times": {"this_property": ["HSE06 single point with band energies (30 atoms, 3×3×3 k-mesh, bands at 8 k-points, spin-polarised): 83 s on 16 vCPUs (AMD EPYC)."]}}